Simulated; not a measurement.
{"formula": "Cs3Ba2USe6", "space_group": "C2/m", "property": "lattice thermal conductivity", "of": {"temperature_K": 300}, "method": {"name": "the phonons' Boltzmann equation with three-phonon, four-phonon and isotope scattering but none by spins, and wave-like tunnelling between branches, on forces from r²SCAN+rVV10", "program": "The DFT code, phono3py 4.13 and FourPhonon 1.3, with our own scripts for the force constants", "known_error": "In our test of r²SCAN near 300 K on 44 crystals that are bonded in three dimensions, it lay typically 13% above single crystals' measured values and 50% above polycrystals', and one in ten was off by a factor of 2. None of those was a metal or a magnet, or held hydrogen."}, "notes": ["The crystal is taken as perfectly ordered, and any mixing of its elements on one kind of site, as in a solid solution, would usually lower the conductivity, and greatly if their masses differ widely.", "The conductivity is a mean over directions, for the perfect lattice as it is at 0 K, whether or not that survives to this temperature.", "The force constants were fitted to the forces in 58 randomly displaced supercells, with Born charges found by perturbation theory with PBEsol+U, on the crystal as relaxed in that, with a U of 4 eV on uranium.", "The strongest bonds set the cubic forces' share, which says little of a loosely held atom.", "The carriers' medians are weighted by the heat that each mode carries, and that of the free path needn't be the product of the other two. These medians follow whichever modes still carry the heat, so more scattering can raise them.", "Branches are counted from the lowest at each wavevector.", "The phonons' mesh has 810 wavevectors, and a listed mode's share of the heat is that of all its equivalent wavevectors together. The modes nearest Γ also stand for the longer waves that the mesh misses, so their shares, and those of the lowest frequencies, depend on the mesh.", "Tunnelling between branches is in the conductivity, and is left out of the shares of the heat and of the medians.", "An element's sites are numbered in the order in which the structure lists them.", "The heat capacity and the diffusivity too are the vibrations' alone.", "Wavevectors q are in the reciprocal axes of the conventional cell. After ≡ comes the shortest equivalent one.", "The vibrations are calculated without spin–orbit coupling, which can shift them with such heavy atoms.", "The remaining notes are on the crystal's structure and ground state.", "A partly filled 5f shell has several states in r²SCAN, and a calculation can end in one that is up to 0.1 eV per atom above the lowest, with another gap and another ranking of the magnetic orders.", "The ground state's moments on uranium are the spins alone, without the orbital moments that spin–orbit coupling brings. The real moments on uranium, and their order, may be quite different, or they may vanish.", "r²SCAN puts the filled 5f levels of uranium too high and the empty ones too low, so the real gap may be much wider than r²SCAN's.", "With spin–orbit coupling a gap in r²SCAN+rVV10 is usually too narrow, so it needn't be nearer the real one than the gap without.", "r²SCAN+rVV10 can choose the wrong magnetic order, or give one to a crystal that really has none."], "caution": "The crystal's structure or ground state is in some doubt; see the notes after the results.", "values": {"conductivity_W_per_m_K": 1.0, "conductivity_by_axis_W_per_m_K": {"a": 1.1, "b": 1.0, "c": 0.86}, "principal_conductivities_W_per_m_K": [0.84, 1.0, 1.1], "isotopically_pure_conductivity_W_per_m_K": 1.0, "conductivity_in_100_nm_grains_W_per_m_K": 0.77, "conductivity_by_axis_within_one_100_nm_grain_W_per_m_K": {"a": 0.87, "b": 0.8, "c": 0.66}, "frequency_below_which_heat_is_carried_in_100_nm_grains_cm-1": {"50%": 37, "90%": 93}, "percent_of_heat_by_the_lowest_three_branches_in_100_nm_grains": 52, "lattice_thermal_diffusivity_mm2_per_s": 0.91, "isochoric_heat_capacity_MJ_per_m3_K": 1.09, "heat_carriers": {"median_free_path_nm": 17, "median_speed_km_per_s": 1.4, "median_lifetime_ps": 11, "percent_of_heat_capacity_that_carries_half_the_heat": 1.3}, "frequency_below_which_heat_is_carried_cm-1": {"50%": 28, "90%": 82}, "percent_of_heat_by_frequency_cm-1": {"0 to 20": 33, "20 to 40": 32, "40 to 60": 16, "60 to 80": 8, "80 to 100": 4, "100 to 120": 1, "120 to 140": 2, "over 140": 4}, "percent_of_heat_by_branch": {"1": 24, "2": 19, "3": 19, "4": 5, "5": 3, "6": 3, "7 to 36": 26}, "modes_that_carry_the_most_heat": [{"branch": 3, "at": "q = (1/9, 0, 0)", "equivalent_wavevectors": 2, "frequency_cm-1": 15, "speed_km_per_s": 3.0, "lifetime_ps": 73, "percent_of_heat": 3.1}, {"branch": 3, "at": "q = (0, 0, 1/9)", "equivalent_wavevectors": 2, "frequency_cm-1": 13, "speed_km_per_s": 2.9, "lifetime_ps": 58, "percent_of_heat": 2.2}, {"branch": 3, "at": "q = (0, 1/5, 0)", "equivalent_wavevectors": 2, "frequency_cm-1": 15, "speed_km_per_s": 3.1, "lifetime_ps": 44, "percent_of_heat": 2.1}, {"branch": 2, "at": "q = (1/9, 0, −1/9)", "equivalent_wavevectors": 2, "frequency_cm-1": 9, "speed_km_per_s": 1.6, "lifetime_ps": 160, "percent_of_heat": 1.9}, {"branch": 1, "at": "q = (1/9, 0, −1/9)", "equivalent_wavevectors": 2, "frequency_cm-1": 8, "speed_km_per_s": 1.5, "lifetime_ps": 160, "percent_of_heat": 1.5}, {"branch": 3, "at": "q = (1/9, 1/5, −1/9)", "equivalent_wavevectors": 4, "frequency_cm-1": 21, "speed_km_per_s": 2.8, "lifetime_ps": 22, "percent_of_heat": 1.4}, {"branch": 1, "at": "q = (0, 1/5, 1/9)", "equivalent_wavevectors": 4, "frequency_cm-1": 11, "speed_km_per_s": 1.9, "lifetime_ps": 44, "percent_of_heat": 1.3}, {"branch": 2, "at": "q = (0, 1/5, 1/9)", "equivalent_wavevectors": 4, "frequency_cm-1": 12, "speed_km_per_s": 1.9, "lifetime_ps": 46, "percent_of_heat": 1.3}], "heat_capacity_weighted_anharmonic_linewidth_percent_of_frequency": 2.4, "cubic_forces_at_classical_thermal_displacements_percent_of_harmonic": 22, "four_phonon_percent_of_heat_carrying_phonons_scattering": 14, "tunnelling_percent_of_conductivity": 10}, "structure": {"cell": {"a": 7.953, "b": 13.705, "c": 8.619, "beta": 107.78}, "sites": [["Cs", "2a", 0, 0, 0], ["Cs", "4g", 0, 0.3231, 0], ["Ba", "4h", 0, 0.1655, 0.5], ["U", "2d", 0, 0.5, 0.5], ["Se", "4i", 0.2798, 0, 0.6985], ["Se", "8j", 0.2088, 0.3554, 0.6934]], "relaxed_in": "r²SCAN+rVV10", "starting_structure": "a calculated one from the Alexandria database"}, "ground_state": {"method": "r²SCAN+rVV10", "program": "dft", "energy_above_hull_meV_per_atom": 0, "magnetic_order": "antiferromagnetic"}, "notes_on_the_results": {"notes": ["The direction of the lowest principal value lies 4° from the normal to a and b.", "The forces are those of the antiferromagnetic state that was calculated, at 0 K. Its spins then have less symmetry than the crystal, so the fit averages the force constants over their domains, and misses the harmonic forces by 0.4%. Heat that the spins carry is left out, and so is their scattering of phonons. That scattering would lower the lattice's part, above all where the spins are disordered. In our test at 300 K, MnF₂, MnO and MnTe, and NiO and Fe₂O₃ with a U, came out at 0.7 to 1.4 times their measured conductivities, but Cr₂O₃ at 3.4 times.", "The conductivity would be 21% higher without four-phonon scattering, and unchanged in the relaxation-time approximation.", "Our own correction for the longest sound waves, which phono3py's mesh samples poorly, gives 10% of the conductivity.", "The grains' walls are taken to scatter every phonon. The conductivity in grains includes 0.10 W/(m K) of tunnelling, which was calculated again with the walls' scattering added to the modes' widths. The values by axis within one grain include tunnelling.", "Tunnelling isn't calculated again for the mean values without four-phonon scattering and with one isotope of each element, but is held at 0.10 W/(m K).", "By the fitted force constants, the lowest optical mode at Γ is 33 cm⁻¹, with 89% of its kinetic energy on Cs (86% on Cs1); and the lowest mode of the waves that double the cell, at the zone-boundary point q = (1, 0, 0) ≡ (0, 1, 0), is 25 cm⁻¹, with 68% of its kinetic energy on Cs (59% on Cs1) and 15% on Se. Under 40 cm⁻¹ the fit can be off by tens of cm⁻¹, and can hide a weak instability. A mode can be low because its atoms are heavy, so these shares needn't show which atom is held most loosely.", "A separate calculation of its harmonic spectrum, by frozen waves, found no imaginary mode at its own wavevectors.", "The remaining notes are on the crystal's structure and ground state.", "The spins lie 7.9 Å or more apart and hardly couple, so they would be paramagnetic at all but the lowest temperatures.", "The ground state's band edges weren't searched for again with spin–orbit coupling, so its gap with that may be too wide."]}, "run_times": {"this_property": ["Drawing of randomly displaced supercells: 1 s on 4 vCPUs (AMD EPYC).", "r²SCAN+rVV10 single point, 62 runs (spin-polarised): from 46 s (72 atoms, 2 k-points) to 10 min (120 atoms, 2×2×2 k-mesh) on 16 vCPUs (Intel Xeon), summing to 2.4 h.", "PBEsol+U single point, 3 runs (24 atoms, spin-polarised): from 37 s (18 k-points) to 2.9 min (64 k-points) on 16 vCPUs (Intel Xeon), summing to 4.3 min.", "PBEsol+U single point, 2 runs (24 atoms, 8 k-points, spin-polarised, light settings): 51 to 75 s each on 4 vCPUs (Intel Xeon).", "PBEsol+U search for the lowest filling of the orbitals, 2 runs (24 atoms, 4 k-points, spin-polarised, light settings): 29 to 36 s each on 4 vCPUs (Intel Xeon).", "PBEsol+U relaxation, 3 runs (24 atoms, spin-polarised): from 2.0 min (24 k-points, 2 steps) to 4.4 min (18 k-points, 7 steps) on 16 vCPUs (Intel Xeon), summing to 9.6 min.", "PBEsol+U single point with band energies, 3 runs (24 atoms, 48 k-points, spin-polarised): from 2.1 min (bands at 30 k-points) to 4.0 min (bands at 69 k-points) on 16 vCPUs (Intel Xeon), summing to 10 min.", "PBEsol+U DFPT permittivity and Born charges with their ground state (24 atoms, 32 k-points, 192-point k-mesh for the field's response in a reduced basis, spin-polarised): 26 min on 32 vCPUs (Intel Xeon).", "phono3py and FourPhonon, phonon Boltzmann transport with three-phonon scattering and randomly sampled four-phonon processes, after a fit of force constants to given forces (12 atoms, 810 three-phonon q-points): 5.5 min on 16 vCPUs (AMD EPYC).", "Together these used 60 vCPU-hours."]}}